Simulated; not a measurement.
{"series": "Wet etching of GeH(GeH₃)F–GeH₃, with 3 further water molecules", "what_changes": "the etchant", "about": "These values are gathered from the members' own records, and the series may have further members that aren't given here. A pair of members is compared in the methods that have both. The methods disagree on it if two put it in opposite orders, each by more than any stated margin, and it's otherwise too close to tell if one is within that margin. Signs are counted likewise. A percentage is null where the mean size is within the margin. Agreement between methods doesn't show that they're right.", "quantities": [{"quantity": "the free-energy barrier at 25 °C, in kJ/mol, as the largest rise from the separate reactants, their complex or an intermediate", "methods_and_checks": ["Each cluster is a free molecule, whose name gives the bond that breaks after a dash, or as atoms 1 and 2 of its SMILES, and one step's rate isn't a film's etch rate. The functionals' values are def2-TZVPD single points by PySCF 2.15.1, in SMD water unless another continuum is named, on B3LYP-D4's structures, which a learned potential proposed, and with B3LYP-D4's vibrations. Any CCSD(T) is Psi4 1.11's DLPNO, with MP2's correction to the basis limit and ωB97M-V's solvation. The separate reactants are the cluster alone, and the etchant with its waters, each at 1 mol/L but for water, which is pure. Every method's barrier is along the path whose top is the lowest found by ωB97M-V, though it may start from a minimum beside that path, and every method's highest free energy is on that same path, which needn't be the lowest by the other methods. These calculations missed their check against measurements. ωB97M-V's barriers are 13 kJ/mol (17%) off on average for molecules in water, and order 49 of 53 clearly different pairs rightly, but its differences are about as far off as the measured ones are large. Against films' etch rates it's 27 kJ/mol (30%) off for Si, Ge and their compounds, and 44 (54%) too low for metals' oxides. It orders only 24 of 35 clear pairs of films rightly, and wrongly makes nitride faster than silica in dilute HF, and Ge slower than Si in H₂O₂.", {"for": ["OH⁻"], "about": "Water's own path also runs in such a bath, so a barrier above water's doesn't mean that this etchant slows the step."}, {"for": ["H₂O₂, as an oxidant", "HO₂⁻, as an oxidant", "peracetic acid, as an oxidant"], "about": "In our oxidations by peroxides, ωB97M-V is on average 14 kJ/mol (about 12% of the barrier) above CCSD(T) at 100 highest saddles whose O–O is over 1.7 Å, by up to 49, but on average level with it at 292 shorter ones. So a barrier with a long O–O is probably too high, and its choice between two mechanisms with unlike O–O lengths is unreliable."}, {"for": ["H₂O₂, as an oxidant", "HO₂⁻, as an oxidant", "peracetic acid, as an oxidant"], "about": "The products' complex is the lowest oxidised form that was found, which may lie further steps beyond the last saddle."}], "members": [{"member": "water", "note": "Associative.", "ωB97M-V": 142.4, "PBE0-D3(BJ)": 136.0, "r²SCAN-D4": 130.2, "LC-ωPBE-D3(BJ)": 152.0, "ωB97M-V in C-PCM": 152.8}, {"member": "OH⁻", "note": "Associative.", "ωB97M-V": 86.1, "PBE0-D3(BJ)": 80.6, "r²SCAN-D4": 69.3, "LC-ωPBE-D3(BJ)": 92.3, "ωB97M-V in C-PCM": 86.6}, {"member": "HF", "note": "Associative.", "ωB97M-V": 144.5, "PBE0-D3(BJ)": 145.8, "r²SCAN-D4": 139.2, "LC-ωPBE-D3(BJ)": 163.5, "ωB97M-V in C-PCM": 165.9}, {"member": "F⁻", "note": "Associative. Its record lists a doubt.", "ωB97M-V": 125.7, "PBE0-D3(BJ)": 129.6, "r²SCAN-D4": 118.7, "LC-ωPBE-D3(BJ)": 144.9, "ωB97M-V in C-PCM": 110.4}, {"member": "HF₂⁻", "note": "Associative.", "ωB97M-V": 147.3, "PBE0-D3(BJ)": 147.8, "r²SCAN-D4": 138.6, "LC-ωPBE-D3(BJ)": 164.8, "ωB97M-V in C-PCM": 153.8}, {"member": "H₂O₂, as an oxidant", "note": "Oxidation in several steps.", "ωB97M-V": 132.8, "PBE0-D3(BJ)": 120.4, "r²SCAN-D4": 86.0, "LC-ωPBE-D3(BJ)": 154.2, "ωB97M-V in C-PCM": 135.6}, {"member": "HO₂⁻, as an oxidant", "note": "Oxidation in several steps.", "ωB97M-V": 89.4, "PBE0-D3(BJ)": 76.3, "r²SCAN-D4": 38.9, "LC-ωPBE-D3(BJ)": 118.7, "ωB97M-V in C-PCM": 88.6}, {"member": "peracetic acid, as an oxidant", "note": "Oxidation in several steps.", "ωB97M-V": 123.1, "PBE0-D3(BJ)": 105.7, "r²SCAN-D4": 69.7, "LC-ωPBE-D3(BJ)": 139.9, "ωB97M-V in C-PCM": 139.0}], "agreement": {"margin": 4.0, "all methods": {"on_each_member's_sign": {"agree": 8, "disagree": 0}, "on_each_pair's_order": {"agree": 19, "disagree": 3, "too_close_to_tell": 6}}, "PBE0-D3(BJ) against ωB97M-V": {"on_each_member's_sign": {"agree": 8, "disagree": 0}, "on_each_pair's_order": {"agree": 23, "disagree": 1, "too_close_to_tell": 4}, "mean_difference": -6.14, "mean_absolute_difference_as_percent_of_the_mean_size": 6.1, "mean_absolute_difference_in_changes_between_members_as_percent_of_their_mean_size": 33.9}, "r²SCAN-D4 against ωB97M-V": {"on_each_member's_sign": {"agree": 8, "disagree": 0}, "on_each_pair's_order": {"agree": 22, "disagree": 1, "too_close_to_tell": 5}, "mean_difference": -25.1, "mean_absolute_difference_as_percent_of_the_mean_size": 20.2, "mean_absolute_difference_in_changes_between_members_as_percent_of_their_mean_size": 87.5}, "LC-ωPBE-D3(BJ) against ωB97M-V": {"on_each_member's_sign": {"agree": 8, "disagree": 0}, "on_each_pair's_order": {"agree": 23, "disagree": 0, "too_close_to_tell": 5}, "mean_difference": 17.4, "mean_absolute_difference_as_percent_of_the_mean_size": 14.0, "mean_absolute_difference_in_changes_between_members_as_percent_of_their_mean_size": 29.8}, "ωB97M-V in C-PCM against ωB97M-V": {"on_each_member's_sign": {"agree": 8, "disagree": 0}, "on_each_pair's_order": {"agree": 22, "disagree": 0, "too_close_to_tell": 6}, "mean_difference": 5.17, "mean_absolute_difference_as_percent_of_the_mean_size": 7.4, "mean_absolute_difference_in_changes_between_members_as_percent_of_their_mean_size": 48.6}}}, {"quantity": "the path's highest free energy above the separate reactants at 25 °C, in kJ/mol", "methods_and_checks": ["Each cluster is a free molecule, whose name gives the bond that breaks after a dash, or as atoms 1 and 2 of its SMILES, and one step's rate isn't a film's etch rate. The functionals' values are def2-TZVPD single points by PySCF 2.15.1, in SMD water unless another continuum is named, on B3LYP-D4's structures, which a learned potential proposed, and with B3LYP-D4's vibrations. Any CCSD(T) is Psi4 1.11's DLPNO, with MP2's correction to the basis limit and ωB97M-V's solvation. The separate reactants are the cluster alone, and the etchant with its waters, each at 1 mol/L but for water, which is pure. Every method's barrier is along the path whose top is the lowest found by ωB97M-V, though it may start from a minimum beside that path, and every method's highest free energy is on that same path, which needn't be the lowest by the other methods. These calculations missed their check against measurements. ωB97M-V's barriers are 13 kJ/mol (17%) off on average for molecules in water, and order 49 of 53 clearly different pairs rightly, but its differences are about as far off as the measured ones are large. Against films' etch rates it's 27 kJ/mol (30%) off for Si, Ge and their compounds, and 44 (54%) too low for metals' oxides. It orders only 24 of 35 clear pairs of films rightly, and wrongly makes nitride faster than silica in dilute HF, and Ge slower than Si in H₂O₂.", {"for": ["OH⁻"], "about": "Water's own path also runs in such a bath, so a barrier above water's doesn't mean that this etchant slows the step."}, {"for": ["H₂O₂, as an oxidant", "HO₂⁻, as an oxidant", "peracetic acid, as an oxidant"], "about": "In our oxidations by peroxides, ωB97M-V is on average 14 kJ/mol (about 12% of the barrier) above CCSD(T) at 100 highest saddles whose O–O is over 1.7 Å, by up to 49, but on average level with it at 292 shorter ones. So a barrier with a long O–O is probably too high, and its choice between two mechanisms with unlike O–O lengths is unreliable."}, {"for": ["H₂O₂, as an oxidant", "HO₂⁻, as an oxidant", "peracetic acid, as an oxidant"], "about": "The products' complex is the lowest oxidised form that was found, which may lie further steps beyond the last saddle."}], "members": [{"member": "water", "ωB97M-V": 142.4, "PBE0-D3(BJ)": 136.0, "r²SCAN-D4": 130.2, "LC-ωPBE-D3(BJ)": 152.0, "ωB97M-V in C-PCM": 152.8}, {"member": "OH⁻", "PBE0-D3(BJ)": 80.6, "r²SCAN-D4": 67.1, "LC-ωPBE-D3(BJ)": 92.3, "ωB97M-V in C-PCM": 71.6}, {"member": "HF", "ωB97M-V": 144.5, "PBE0-D3(BJ)": 145.8, "r²SCAN-D4": 139.2, "LC-ωPBE-D3(BJ)": 163.5, "ωB97M-V in C-PCM": 165.9}, {"member": "F⁻", "ωB97M-V": 125.7, "PBE0-D3(BJ)": 129.6, "r²SCAN-D4": 118.7, "LC-ωPBE-D3(BJ)": 144.9, "ωB97M-V in C-PCM": 110.4}, {"member": "HF₂⁻", "ωB97M-V": 147.3, "PBE0-D3(BJ)": 147.8, "r²SCAN-D4": 138.6, "LC-ωPBE-D3(BJ)": 164.8, "ωB97M-V in C-PCM": 153.8}, {"member": "H₂O₂, as an oxidant", "ωB97M-V": 132.8, "PBE0-D3(BJ)": 120.4, "r²SCAN-D4": 86.0, "LC-ωPBE-D3(BJ)": 154.2, "ωB97M-V in C-PCM": 135.6}, {"member": "HO₂⁻, as an oxidant", "ωB97M-V": 89.4, "PBE0-D3(BJ)": 76.3, "r²SCAN-D4": 38.6, "LC-ωPBE-D3(BJ)": 118.7, "ωB97M-V in C-PCM": 78.9}, {"member": "peracetic acid, as an oxidant", "ωB97M-V": 123.1, "PBE0-D3(BJ)": 105.7, "r²SCAN-D4": 69.7, "LC-ωPBE-D3(BJ)": 139.9, "ωB97M-V in C-PCM": 139.0}]}, {"quantity": "the free energy of the whole reaction with the neutral reagent, between separate molecules with no explicit water at 25 °C, in kJ/mol", "methods_and_checks": ["Each cluster is a free molecule, whose name gives the bond that breaks after a dash, or as atoms 1 and 2 of its SMILES, and one step's rate isn't a film's etch rate. The functionals' values are def2-TZVPD single points by PySCF 2.15.1, in SMD water unless another continuum is named, on B3LYP-D4's structures, which a learned potential proposed, and with B3LYP-D4's vibrations. Any CCSD(T) is Psi4 1.11's DLPNO, with MP2's correction to the basis limit and ωB97M-V's solvation. The separate reactants are the cluster alone, and the etchant with its waters, each at 1 mol/L but for water, which is pure.", "Against eight measured equilibria, ωB97M-V's net reactions are 28 kJ/mol (109%) too favourable for the four in which HF replaces a borate's OH, and 6 (47%) off on average for the rest.", {"for": ["HF"], "about": "Against the NBS tables (Wagman et al., J. Phys. Chem. Ref. Data 11, Suppl. 2, 1982), ωB97M-V in SMD hydrates a lone HF 14 kJ/mol (43%) too weakly, and a water 4 kJ/mol (16%) too strongly, which by itself makes the side with HF too high."}], "members": [{"member": "water", "ωB97M-V": -17.0, "PBE0-D3(BJ)": -5.2, "r²SCAN-D4": -16.4, "LC-ωPBE-D3(BJ)": -13.1, "CCSD(T)": -11.3, "ωB97M-V in C-PCM": -17.5}, {"member": "HF", "ωB97M-V": -42.8, "PBE0-D3(BJ)": -28.5, "r²SCAN-D4": -42.4, "LC-ωPBE-D3(BJ)": -37.6, "CCSD(T)": -32.8, "ωB97M-V in C-PCM": -38.4}, {"member": "H₂O₂, as an oxidant", "ωB97M-V": -367.5, "PBE0-D3(BJ)": -351.0, "r²SCAN-D4": -361.3, "LC-ωPBE-D3(BJ)": -366.1, "CCSD(T)": -373.9, "ωB97M-V in C-PCM": -362.2}, {"member": "peracetic acid, as an oxidant", "ωB97M-V": -370.9, "PBE0-D3(BJ)": -352.0, "r²SCAN-D4": -355.2, "LC-ωPBE-D3(BJ)": -370.5, "CCSD(T)": -374.5, "ωB97M-V in C-PCM": -363.6}], "agreement": {"margin": 4.0, "all methods": {"on_each_member's_sign": {"agree": 4, "disagree": 0}, "on_each_pair's_order": {"agree": 5, "disagree": 1}}, "PBE0-D3(BJ) against ωB97M-V": {"on_each_member's_sign": {"agree": 4, "disagree": 0}, "on_each_pair's_order": {"agree": 5, "disagree": 0, "too_close_to_tell": 1}, "mean_difference": 15.4, "mean_absolute_difference_as_percent_of_the_mean_size": 7.7, "mean_absolute_difference_in_changes_between_members_as_percent_of_their_mean_size": 1.7}, "r²SCAN-D4 against ωB97M-V": {"on_each_member's_sign": {"agree": 4, "disagree": 0}, "on_each_pair's_order": {"agree": 5, "disagree": 0, "too_close_to_tell": 1}, "mean_difference": 5.72, "mean_absolute_difference_as_percent_of_the_mean_size": 2.9, "mean_absolute_difference_in_changes_between_members_as_percent_of_their_mean_size": 3.7}, "LC-ωPBE-D3(BJ) against ωB97M-V": {"on_each_member's_sign": {"agree": 4, "disagree": 0}, "on_each_pair's_order": {"agree": 5, "disagree": 0, "too_close_to_tell": 1}, "mean_difference": 2.72, "mean_absolute_difference_as_percent_of_the_mean_size": 1.4, "mean_absolute_difference_in_changes_between_members_as_percent_of_their_mean_size": 1.2}, "CCSD(T) against ωB97M-V": {"on_each_member's_sign": {"agree": 4, "disagree": 0}, "on_each_pair's_order": {"agree": 5, "disagree": 0, "too_close_to_tell": 1}, "mean_difference": 1.42, "mean_absolute_difference_as_percent_of_the_mean_size": 3.2, "mean_absolute_difference_in_changes_between_members_as_percent_of_their_mean_size": 4.2}, "ωB97M-V in C-PCM against ωB97M-V": {"on_each_member's_sign": {"agree": 4, "disagree": 0}, "on_each_pair's_order": {"agree": 5, "disagree": 0, "too_close_to_tell": 1}, "mean_difference": 4.12, "mean_absolute_difference_as_percent_of_the_mean_size": 2.2, "mean_absolute_difference_in_changes_between_members_as_percent_of_their_mean_size": 1.8}}}]}